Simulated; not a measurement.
{"formula": "EuAuIn4", "space_group": "Cmcm", "property": "surface energy and work function", "of": {"face": "(1 1 2)", "termination": "In, with Au at 0.15 Å beneath it as cut"}, "method": {"name": "r²SCAN on a slab", "program": "dft", "known_error": "In our r²SCAN tests on four faces of Fe and Ni, work functions were 0.25 to 1.0 eV too low, and Fe's mean surface energy matched measurement; other magnets' are untested."}, "notes": ["The slab was started in the crystal's magnetic order, and no other was tried at the face.", "The surface stress is rough: in our test on one face of a metal, it went from 0.8 to 1.9 N/m with the mesh and the thickness.", "The moments are sizes, for each element's outermost atoms, however deep those lie. Each is within a sphere whose radius is about 0.4 of its atom's shortest bond, so a change in that bond at the face changes the value by that alone.", "The cut breaks 13.5 Eu–In (3.36 to 3.93 Å), 11.6 In–In (3.05 to 3.43 Å), 5.8 Au–In (2.79 to 2.87 Å) and 1.9 Eu–Au (3.46 Å) bonds per nm², for the two new faces together.", "The slab is bare and stoichiometric. A learned potential (PET-OMat) chose its cut and starting positions, from which r²SCAN relaxed it. A reconstruction may have been missed, and no other thickness was tried.", "The values leave out spin–orbit coupling.", "The remaining notes are on the crystal's structure and ground state.", "r²SCAN puts Eu's filled 4f levels too high, which narrows the gap of a compound of divalent Eu or closes it, and its volume can be 5% too small.", "r²SCAN can choose the wrong magnetic order in a metal."], "values": {"surface_energy_J_per_m2": 0.6, "work_function_eV": 3.96, "tensile_surface_stress_averaged_over_directions_N_per_m": 1.1, "outer_atoms_move_out_from_slab_middle_A": {"In": 0.12}, "moment_within_spheres_of_topmost_atoms_μB": {"Eu": 6.9}, "their_moment_within_spheres_in_the_crystal_μB": {"Eu": 6.87}}, "structure": {"cell": {"a": 4.609, "b": 17.122, "c": 7.577}, "sites": [["Eu", "4c", 0, 0.3758, 0.25], ["Au", "4c", 0, 0.7252, 0.25], ["In", "4a", 0, 0, 0], ["In", "4c", 0, 0.5632, 0.25], ["In", "8f", 0, 0.1792, 0.0485]], "relaxed_in": "r²SCAN", "starting_structure": "a measured one from the Crystallography Open Database", "slab": {"atoms": 96, "thickness_A": 11.5, "surface_cell": {"a": 13.36, "b": 16.23, "gamma": 107.1}}}, "ground_state": {"method": "r²SCAN", "program": "dft", "energy_above_hull_meV_per_atom": 0, "magnetic_order": "antiferromagnetic"}, "run_times": {"this_property": ["The learned potential PET-OMat, first guess at the structure, which DFT may not use (24 atoms): 9 s on 4 vCPUs (AMD EPYC).", "The learned potential PET-OMat, screening and relaxations of candidate slabs, 3 runs (at most 96 atoms): from 78 s (1 face) to 4.7 min (12 faces) on 16 vCPUs, summing to 7.7 min.", "r²SCAN relaxation in a fixed cell, 7 runs (spin-polarised, cell with vacuum): from 7.2 min (48 atoms, 20 k-points, 7 steps) to 15 min (48 atoms, 20 k-points, 6 steps) on 16 vCPUs (Intel Xeon), summing to 75 min.", "r²SCAN single point, 10 runs (spin-polarised): from 2.9 min (48 atoms, 42 k-points, cell with vacuum) to 27 min (24 atoms, 460 k-points) on 16 vCPUs, summing to 98 min.", "Together these used 48 vCPU-hours.", "These runs were for 7 cuts of its faces together."]}}